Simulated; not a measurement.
{"material": "amorphous Al₀.₇Si₀.₃O₀.₃₇N₀.₈₆ on GaN", "family": "amorphous insulators on GaN and silicon carbide", "design": {"channel": "GaN", "host": "Al", "guest": "Si", "share": 0.3, "nitrogen": 0.7}, "what": "one cell of amorphous Al₀.₇Si₀.₃O₀.₃₇N₀.₈₆", "formula": "Al42N52O21Si18", "method": "Quenched from the melt with the learned potential PET-MAD, which also gave the vibrations, and relaxed with its cell in r²SCAN (our DFT code). The gap with vibrations is from one snapshot, so its difference from the gap at rest is noisy. A gap is at Γ. It passes over one filled level for every 20 anions, and up to as many empty ones that are spread over fewer than ten atoms. Our DFT code is version 0.2.0, and VASP is version 6.6.1, in our patched build r10. PET-MAD gives forces in two ways, as the gradient of its energy and by a quicker direct prediction, which needn't agree with it. This cell was quenched with the gradient, and the glasses in the method's own check against measurements with the direct forces. The optical permittivity is from r²SCAN in VASP.", "check_against_measurements": {"summary": "Barriers for holes were compared with 18 photoemission values from three groups, mostly of simple oxides on GaN. A change of insulator within one group's values was 0.63 eV off, against 1.03 eV for predicting no change, but among the metal oxides alone it was hardly better than predicting no change. Barriers for electrons failed the same check (1.6 eV off, no better than no change), and oxynitrides, the interface's own dipole and the other properties are unchecked.", "properties": {"barrier for holes": {"bar": "missed, with an error in a change of 0.63 eV, where 0.5 was allowed and predicting no change gives 1.03", "least_change_taken_as_resolved": "0.65 eV"}}, "failed": {"barrier for electrons": "an error in a change of 1.63 eV, against a bar of 0.50 and 1.60 for predicting no change"}}, "known_limit": "Against 12 measured cases on GaN and SiC, ten of this method's conduction edges were within about 0.8 eV, as often high as low. MgO's was about 3 eV too low, and that of an oxide of Al and Ti 1.5 eV too high. So a change in the barrier for electrons between insulators was no better than predicting none.", "caveats": ["By our own rule, a cell is partly crystallised if its cations' strongest Bragg peak is over half a perfect crystal's. Glassy ones have 0.15 to 0.4 of it, and some lie between.", "The hybrid's gaps of these glasses can miss those of real films by about 2 eV either way. Silica's is 9.9 eV against a measured 8.9 (Afanas'ev and Stesmans, 2000), and MgO's barriers on GaN are 2.3 eV for holes and 0.1 for electrons, against a measured 1.2 and 2.8 (Supardan and colleagues, 2019)."], "quench_ps": 13.8, "partly_crystallised": false, "density_g_cm3": 2.903, "optical_permittivity_zz": 3.663, "gap_ev": {"r2scan": 3.215, "hse06": 4.056, "dielectric_dependent_pbe0": 4.992, "dielectric_dependent_pbe0_with_vibrations": 4.711}, "cations": {"Al": {"anions_around": 4.19, "median_bond_angstrom": 1.871}, "Si": {"anions_around": 3.889, "median_bond_angstrom": 1.729}}, "largest_force_left_ev_angstrom": 0.051, "structure_from_learned_potential": {"lattice_angstrom": [[11.582, 0.0, 0.0], [0.0, 11.582, 0.0], [0.0, 0.0, 11.582]], "sites_fractional": [["O", 0.0131, 0.7625, 0.3316], ["Al", 0.469, 0.1579, 0.2964], ["Al", 0.2208, 0.8142, 0.0612], ["Si", 0.6157, 0.4117, 0.116], ["O", 0.1175, 0.5634, 0.8114], ["N", 0.0652, 0.3506, 0.9727], ["N", 0.7086, 0.9535, 0.3192], ["O", 0.9317, 0.9434, 0.203], ["Al", 0.3404, 0.5861, 0.0644], ["N", 0.7537, 0.5926, 0.3389], ["Al", 0.4569, 0.7083, 0.4192], ["N", 0.0832, 0.7667, 0.1274], ["N", 0.2553, 0.7736, 0.906], ["Si", 0.0669, 0.0628, 0.7516], ["N", 0.3407, 0.9388, 0.5566], ["N", 0.7409, 0.1048, 0.545], ["Si", 0.9695, 0.8099, 0.2049], ["Si", 0.6798, 0.6207, 0.4578], ["Al", 0.8388, 0.4781, 0.0181], ["N", 0.808, 0.3761, 0.9017], ["O", 0.5303, 0.1169, 0.6876], ["O", 0.1436, 0.2909, 0.4705], ["Si", 0.4021, 0.0274, 0.0508], ["O", 0.6644, 0.7721, 0.9555], ["N", 0.8822, 0.5445, 0.6981], ["Al", 0.723, 0.6125, 0.7088], ["N", 0.5596, 0.3153, 0.5252], ["N", 0.6174, 0.175, 0.9156], ["Al", 0.1842, 0.7325, 0.2708], ["Al", 0.9735, 0.0582, 0.3168], ["Al", 0.6264, 0.3391, 0.383], ["Si", 0.2933, 0.8103, 0.5925], ["N", 0.9417, 0.9996, 0.7091], ["Si", 0.1479, 0.8327, 0.8089], ["Al", 0.2541, 0.6458, 0.7906], ["N", 0.1009, 0.513, 0.577], ["Al", 0.7262, 0.6514, 0.1949], ["Al", 0.9625, 0.6352, 0.8177], ["O", 0.5213, 0.834, 0.7967], ["Al", 0.0423, 0.3797, 0.1329], ["O", 0.7776, 0.3471, 0.3418], ["N", 0.4513, 0.8403, 0.3233], ["Al", 0.6242, 0.8751, 0.0658], ["Al", 0.1982, 0.2358, 0.6076], ["Al", 0.1141, 0.5025, 0.9582], ["N", 0.8641, 0.147, 0.2467], ["N", 0.2151, 0.8884, 0.3133], ["Si", 0.4307, 0.439, 0.2869], ["N", 0.2065, 0.3373, 0.748], ["Al", 0.8674, 0.8815, 0.7744], ["O", 0.8577, 0.14, 0.9262], ["N", 0.1347, 0.3536, 0.2612], ["N", 0.1606, 0.9712, 0.8209], ["Al", 0.9464, 0.2577, 0.8883], ["N", 0.343, 0.4554, 0.1688], ["Al", 0.3456, 0.4077, 0.7095], ["Si", 0.1692, 0.2782, 0.8848], ["Al", 0.9928, 0.6198, 0.1069], ["Al", 0.4269, 0.0699, 0.5779], ["Al", 0.66, 0.0656, 0.4162], ["N", 0.4827, 0.3514, 0.7752], ["Al", 0.6136, 0.8361, 0.328], ["N", 0.7625, 0.7608, 0.7426], ["N", 0.3842, 0.304, 0.3506], ["N", 0.6936, 0.2794, 0.1183], ["N", 0.6651, 0.543, 0.5759], ["O", 0.0056, 0.7861, 0.817], ["O", 0.422, 0.5567, 0.3695], ["O", 0.9485, 0.7084, 0.5464], ["N", 0.2869, 0.2355, 0.9613], ["Al", 0.2143, 0.2366, 0.3399], ["Al", 0.3633, 0.3561, 0.0268], ["N", 0.0848, 0.1587, 0.8676], ["N", 0.4639, 0.8902, 0.0484], ["Si", 0.2152, 0.0098, 0.2354], ["N", 0.7111, 0.3276, 0.7088], ["Al", 0.0827, 0.429, 0.709], ["O", 0.4676, 0.6195, 0.9812], ["O", 0.8691, 0.7181, 0.1617], ["N", 0.3889, 0.039, 0.8987], ["N", 0.4753, 0.1314, 0.1297], ["N", 0.5693, 0.4243, 0.256], ["N", 0.9577, 0.9794, 0.4518], ["N", 0.6059, 0.7402, 0.4538], ["N", 0.6982, 0.5379, 0.0795], ["O", 0.2849, 0.4844, 0.9562], ["Al", 0.4487, 0.7879, 0.1758], ["N", 0.6959, 0.0283, 0.0675], ["Al", 0.4783, 0.4989, 0.8662], ["N", 0.966, 0.3271, 0.7387], ["Al", 0.8817, 0.0464, 0.5718], ["Al", 0.6224, 0.623, 0.9652], ["Si", 0.7379, 0.0741, 0.9224], ["N", 0.5218, 0.3908, 0.0011], ["N", 0.3095, 0.714, 0.1535], ["N", 0.2023, 0.7624, 0.6917], ["Al", 0.9756, 0.8284, 0.4611], ["N", 0.1878, 0.5652, 0.3477], ["N", 0.2505, 0.9933, 0.0873], ["O", 0.1156, 0.1081, 0.2749], ["O", 0.113, 0.1195, 0.6334], ["N", 0.3431, 0.1991, 0.5669], ["Si", 0.2041, 0.4817, 0.2264], ["Al", 0.8535, 0.4765, 0.3136], ["Al", 0.6464, 0.34, 0.8685], ["N", 0.3329, 0.7029, 0.5114], ["Al", 0.2909, 0.5579, 0.4782], ["N", 0.913, 0.4661, 0.1669], ["Al", 0.3519, 0.9373, 0.3949], ["Al", 0.4767, 0.1672, 0.8263], ["Al", 0.2231, 0.0752, 0.9302], ["N", 0.6149, 0.7625, 0.18], ["N", 0.736, 0.9556, 0.8417], ["N", 0.3467, 0.4332, 0.5548], ["Al", 0.788, 0.0136, 0.2019], ["Al", 0.0956, 0.4366, 0.4294], ["Si", 0.8391, 0.3931, 0.7535], ["N", 0.9505, 0.5806, 0.9611], ["Al", 0.41, 0.8732, 0.891], ["N", 0.6291, 0.191, 0.3194], ["Si", 0.9652, 0.5698, 0.5632], ["Si", 0.6603, 0.8328, 0.8207], ["Si", 0.4085, 0.312, 0.503], ["N", 0.6294, 0.5449, 0.824], ["Al", 0.6508, 0.2033, 0.6226], ["Si", 0.7542, 0.2366, 0.2499], ["O", 0.3681, 0.5542, 0.764], ["O", 0.4965, 0.0594, 0.4344], ["Si", 0.6088, 0.1637, 0.0682], ["Al", 0.5927, 0.42, 0.6478], ["O", 0.3184, 0.089, 0.3067], ["O", 0.9443, 0.4893, 0.4378], ["N", 0.1297, 0.5346, 0.1131]]}, "structure_after_r2scan": {"lattice_angstrom": [[11.556, -0.338, 0.132], [-0.338, 11.461, 0.165], [0.132, 0.165, 11.687]], "sites_fractional": [["O", 0.9569, 0.7684, 0.3367], ["Al", 0.4704, 0.1475, 0.305], ["Al", 0.2174, 0.8129, 0.0675], ["Si", 0.6163, 0.4112, 0.1119], ["O", 0.109, 0.5578, 0.8033], ["N", 0.059, 0.3514, 0.9763], ["N", 0.7087, 0.9582, 0.316], ["O", 0.9335, 0.9517, 0.192], ["Al", 0.3382, 0.5817, 0.0647], ["N", 0.7416, 0.5898, 0.3351], ["Al", 0.4521, 0.6928, 0.4162], ["N", 0.0806, 0.7628, 0.1474], ["N", 0.2549, 0.7892, 0.9153], ["Si", 0.0644, 0.0669, 0.7506], ["N", 0.3461, 0.9261, 0.5615], ["N", 0.7541, 0.1099, 0.5374], ["Si", 0.9566, 0.8121, 0.2068], ["Si", 0.6753, 0.6225, 0.456], ["Al", 0.8364, 0.4816, 0.0156], ["N", 0.8119, 0.3843, 0.8947], ["O", 0.5361, 0.1143, 0.6849], ["O", 0.1423, 0.296, 0.4751], ["Si", 0.3954, 0.0287, 0.0536], ["O", 0.6553, 0.7744, 0.9516], ["N", 0.8881, 0.5558, 0.6911], ["Al", 0.7252, 0.6152, 0.7078], ["N", 0.5602, 0.3148, 0.5169], ["N", 0.6208, 0.1779, 0.9119], ["Al", 0.189, 0.7153, 0.2711], ["Al", 0.9754, 0.0671, 0.3086], ["Al", 0.6258, 0.3373, 0.3738], ["Si", 0.3033, 0.793, 0.6023], ["N", 0.9388, 0.003, 0.7066], ["Si", 0.1562, 0.8339, 0.8091], ["Al", 0.264, 0.6347, 0.8194], ["N", 0.1089, 0.5103, 0.5697], ["Al", 0.7189, 0.6545, 0.1916], ["Al", 0.972, 0.6336, 0.8138], ["O", 0.513, 0.8417, 0.7988], ["Al", 0.0282, 0.3785, 0.1366], ["O", 0.779, 0.3486, 0.3406], ["N", 0.4441, 0.8301, 0.3234], ["Al", 0.6223, 0.8781, 0.0597], ["Al", 0.2041, 0.2451, 0.6101], ["Al", 0.1019, 0.5108, 0.9608], ["N", 0.8711, 0.1583, 0.2362], ["N", 0.1904, 0.8702, 0.3404], ["Si", 0.4244, 0.4335, 0.2826], ["N", 0.2102, 0.3411, 0.7544], ["Al", 0.8642, 0.8817, 0.7733], ["O", 0.8577, 0.1451, 0.9297], ["N", 0.114, 0.3497, 0.268], ["N", 0.1634, 0.9766, 0.8082], ["Al", 0.9462, 0.2646, 0.8853], ["N", 0.3349, 0.4425, 0.165], ["Al", 0.3532, 0.4083, 0.7109], ["Si", 0.1664, 0.283, 0.8943], ["Al", 0.9895, 0.6205, 0.112], ["Al", 0.4296, 0.0646, 0.5793], ["Al", 0.6671, 0.0664, 0.4153], ["N", 0.4869, 0.3462, 0.772], ["Al", 0.6095, 0.8368, 0.3251], ["N", 0.7512, 0.7685, 0.7375], ["N", 0.3737, 0.2927, 0.3511], ["N", 0.6994, 0.2863, 0.114], ["N", 0.6665, 0.5477, 0.5784], ["O", 0.01, 0.7875, 0.8115], ["O", 0.4247, 0.5496, 0.3592], ["O", 0.0047, 0.7242, 0.5427], ["N", 0.2772, 0.237, 0.9719], ["Al", 0.2014, 0.2436, 0.3454], ["Al", 0.3883, 0.3019, 0.0589], ["N", 0.0838, 0.1585, 0.8682], ["N", 0.4642, 0.8982, 0.0495], ["Si", 0.2179, 0.9952, 0.2502], ["N", 0.7155, 0.3296, 0.7021], ["Al", 0.0909, 0.4311, 0.7094], ["O", 0.4697, 0.6059, 0.9823], ["O", 0.8605, 0.7228, 0.1461], ["N", 0.3848, 0.0473, 0.9027], ["N", 0.4657, 0.1502, 0.1221], ["N", 0.5613, 0.4131, 0.2475], ["N", 0.9735, 0.9929, 0.4459], ["N", 0.6002, 0.7375, 0.4501], ["N", 0.6973, 0.5418, 0.0765], ["O", 0.2557, 0.5414, 0.9466], ["Al", 0.4464, 0.7877, 0.1762], ["N", 0.6912, 0.0355, 0.0679], ["Al", 0.4833, 0.4891, 0.8683], ["N", 0.967, 0.3309, 0.7354], ["Al", 0.8941, 0.0503, 0.5648], ["Al", 0.624, 0.6219, 0.9627], ["Si", 0.7359, 0.0781, 0.9208], ["N", 0.5237, 0.3803, 0.0004], ["N", 0.3071, 0.7094, 0.1523], ["N", 0.2205, 0.7494, 0.7112], ["Al", 0.0264, 0.8478, 0.4419], ["N", 0.1867, 0.5588, 0.3473], ["N", 0.2515, 0.9805, 0.1043], ["O", 0.134, 0.1064, 0.2804], ["O", 0.1057, 0.1325, 0.6332], ["N", 0.3426, 0.1894, 0.5725], ["Si", 0.1964, 0.4757, 0.2261], ["Al", 0.8512, 0.487, 0.316], ["Al", 0.6524, 0.3489, 0.8616], ["N", 0.3301, 0.6901, 0.5141], ["Al", 0.2628, 0.5469, 0.4987], ["N", 0.9031, 0.4698, 0.1669], ["Al", 0.3477, 0.9155, 0.4044], ["Al", 0.4851, 0.1698, 0.8183], ["Al", 0.2215, 0.0803, 0.9175], ["N", 0.6106, 0.7656, 0.1778], ["N", 0.7343, 0.9599, 0.8433], ["N", 0.3438, 0.4239, 0.5559], ["Al", 0.7906, 0.019, 0.1955], ["Al", 0.0827, 0.4314, 0.4245], ["Si", 0.8451, 0.399, 0.7464], ["N", 0.9562, 0.5881, 0.9628], ["Al", 0.404, 0.8811, 0.8941], ["N", 0.6311, 0.1886, 0.3122], ["Si", 0.9827, 0.5846, 0.5599], ["Si", 0.6524, 0.8377, 0.8173], ["Si", 0.4076, 0.3062, 0.503], ["N", 0.6366, 0.5396, 0.8289], ["Al", 0.6628, 0.1995, 0.6175], ["Si", 0.7591, 0.2424, 0.2441], ["O", 0.3792, 0.5503, 0.7689], ["O", 0.5069, 0.0606, 0.4434], ["Si", 0.6115, 0.1704, 0.0633], ["Al", 0.597, 0.4128, 0.6392], ["O", 0.3376, 0.0491, 0.3112], ["O", 0.9432, 0.5028, 0.4391], ["N", 0.1203, 0.5292, 0.1198]]}, "run_times": ["r²SCAN and HSE06 on the channel's crystal in our DFT code (4 atoms): 11 s on 16 vCPUs (Intel Xeon).", "melt and quench of the insulator on the channel with PET-MAD, 10 runs (317 atoms): 790 to 1,867 s each on 16 vCPUs (AMD EPYC, Intel Xeon).", "r²SCAN relaxation of the stack in our DFT code, 10 runs (407 atoms): 288 to 998 s each on 16 vCPUs (AMD EPYC, Intel Xeon).", "melt, quench and vibrations of the glass with PET-MAD, on its energy's gradient, 6 runs (133 atoms): 2,555 to 2,663 s each on 4 vCPUs (Intel Xeon).", "r²SCAN relaxation of the glass in our DFT code, 6 runs (133 atoms): 135 to 362 s each on 16 vCPUs (AMD EPYC, Intel Xeon).", "levels of the glass in our DFT code, once with HSE06 and twice with dielectric-dependent PBE0, 6 runs (133 atoms): 129 to 363 s each on 16 vCPUs (AMD EPYC, Intel Xeon)."]}